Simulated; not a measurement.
{"formula": "In4GaBi3", "space_group": "C2/m", "property": "plasma frequency and Fermi velocity", "method": {"name": "r²SCAN+rVV10", "program": "The DFT code and BoltzTraP2 26.3.1", "known_error": "In our tests on 28 metals, its plasma frequencies missed the measured ones by 13% in the median and were mostly too high, most of all in the magnets Fe and FeSn, at 1.7 and 2.6 times the measured."}, "notes": ["BoltzTraP2 interpolated the bands from 5298 irreducible k-points. The sums over the Fermi surface are at 300 K, without spin–orbit coupling. The plasma frequency is Drude's, unscreened. All electrons are taken to have one mean free path λ, which isn't calculated. Correlations that make electrons heavier are left out."], "caution": "The crystal's structure or ground state is in some doubt; see the notes after the results.", "values": {"plasma_frequency_eV": 6.52, "rms_fermi_velocity_1e5_m_per_s": 10.2, "resistivity_times_mean_free_path_1e-16_ohm_m2": 12.8, "lowest_plasma_frequency_eV": 5.18, "highest_plasma_frequency_eV": 7.47, "resistivity_times_mean_free_path_along_best_axis_1e-16_ohm_m2": 10.2, "resistivity_times_mean_free_path_along_worst_axis_1e-16_ohm_m2": 18.5}, "structure": {"cell": {"a": 23.795, "b": 5.884, "c": 3.198, "beta": 89.81}, "sites": [["In", "4i", 0.1021, 0, 0.4671], ["In", "4i", 0.2328, 0, 0.229], ["Ga", "2a", 0, 0, 0], ["Bi", "2d", 0, 0.5, 0.5], ["Bi", "4i", 0.3625, 0, 0.4999]], "relaxed_in": "r²SCAN+rVV10", "starting_structure": "a calculated one from the Alexandria database"}, "ground_state": {"method": "r²SCAN+rVV10", "program": "dft", "energy_above_hull_meV_per_atom": 91, "magnetic_order": "none"}, "notes_on_the_results": {"notes": ["The plasma frequency is 7.47 eV at 3° from the normal to the ab plane, 6.70 along b and 5.18 at 3° from a, with a root mean square of 6.52. On their own k-mesh, these sums have 0.44 states per eV and atom at the Fermi level.", "The resistivity times λ is 10.2 × 10⁻¹⁶ Ω m² at 4° from the normal to the ab plane, 12.0 along b and 18.5 at 4° from a, with a harmonic mean of 12.8.", "The remaining notes are on the crystal's structure and ground state.", "The crystal's relaxation moved far from the starting structure."]}, "run_times": {"this_property": ["r²SCAN+rVV10 single point with band energies, 11 runs (8 atoms, 192 k-points): from 9 s (bands at 95 k-points) to 44 s (bands at 320 k-points) on 16 vCPUs, summing to 5.0 min.", "BoltzTraP2, band interpolation and Boltzmann transport, 4 runs (8 atoms): from 11 s (8 bands, 95 irreducible k-points) to 28 s (9 bands, 1,866 irreducible k-points) on 4 vCPUs (Intel Xeon), summing to 72 s.", "BoltzTraP2, band interpolation and Boltzmann transport (8 atoms, 9 bands, 5,298 irreducible k-points): 76 s on 32 vCPUs (AMD EPYC).", "Together these used 2.1 vCPU-hours."]}}